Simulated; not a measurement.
{"formula": "CsBa2Ta3O10", "space_group": "P4/mmm", "property": "point defect", "of": {"defect": "Ba on Cs's site"}, "method": {"name": "HSE06 supercell at one k-point, with the atoms held where r²SCAN left them after a search in PBEsol, and corrected for its size", "program": "VASP 6.6.1, with our DFT code for the band gap and the permittivities, and pydefect 0.10.1 for the correction"}, "notes": ["Charges from +1 to −1 were calculated, in a supercell of 128 atoms whose images lie 11.2 Å apart. There, at one mean-value k-point, away from Γ, VASP relaxed ten defect structures with PBEsol, and then, with r²SCAN, the best at each charge that the defect held. A relaxation stops, often at its first step in the second functional, once it is predicted to gain under 4 meV more in the first or 8 meV in the second, and that gain is counted. One that runs out of steps may have up to 50 meV left. The size correction (after Kumagai and Oba) uses a static permittivity of 15 to 35 by axis.", "Only the nearest neighbours are listed, so longer bonds may be left out.", "A shallow level's depth isn't the hybrid's own, since the model takes its mass and permittivity from the study in r²SCAN. In such a compound of Ta, HSE06's gap may be too wide as well as too narrow, and the levels' depths err with it.", "The remaining notes are on the crystal's structure and ground state.", "The gap in r²SCAN is typically 20 to 30% too narrow, by our tests."], "caution": "Some of these results are doubtful; see the notes after them.", "structure": {"cell": {"a": 3.963, "c": 15.901}, "sites": [["Cs", "1a", 0, 0, 0], ["Ba", "2g", 0, 0, 0.3566], ["Ta", "1d", 0.5, 0.5, 0.5], ["Ta", "2h", 0.5, 0.5, 0.2109], ["O", "2e", 0, 0.5, 0.5], ["O", "2h", 0.5, 0.5, 0.1001], ["O", "2h", 0.5, 0.5, 0.376], ["O", "4i", 0, 0.5, 0.2357]], "relaxed_in": "r²SCAN", "starting_structure": "a calculated one, made by putting other elements into a structure from the Materials Project or the Crystallography Open Database and relaxing it with the learned potential PET-OMat"}, "values": {"host_band_gap_eV": 3.38, "stable_charges": [1, 0], "transition_levels": [{"charges": "+1/0", "above_valence_band_eV": 3.38, "below_conduction_band_eV": 0.0, "kind": "shallow donor"}]}, "ground_state": {"method": "r²SCAN", "program": "our DFT code", "energy_above_hull_meV_per_atom": 0, "magnetic_order": "none"}, "notes_on_the_results": {"notes": ["VASP then ran HSE06 on two of the defect's structures and on the perfect cell, with the atoms held. Those are the states that were stable in r²SCAN or might become so, and the hybrid hasn't tested any other charge. The valence-band top is the perfect cell's highest level, moved by r²SCAN's step from its k-point to the true top, and the gap of 3.4 eV is HSE06's by our DFT code. These values leave out spin–orbit coupling, which hardly changes the ground state's gap.", "As the Fermi level rises through the gap, the defect's charge goes from +1 to 0. (+1/0) is shallow: no deeper state of its electron was found, and a hydrogen-like model with a calculated band mass of 0.44 free-electron masses binds it by under 0.01 eV. No negative state was found to be stable in the gap.", "Counting from the valence-band top, the study from r²SCAN's energies, in the same gap, has (+1/0) shallow, under 0.01 eV from the conduction-band bottom by a hydrogen-like model.", "At a charge of +1, it has 8 O at 2.94 to 3.09 Å, where Cs had 8 O at 3.22 Å.", "In HSE06 some of the charge is in a band at a charge of 0, so that state is left out.", "At a charge of −1 the extra electrons spread widely from each of the search's usual starting structures that settled in PBEsol, whose conduction band lies too low. So three distorted starting structures were relaxed again at a k-point where that band lies 1.02 eV higher. None gave a settled structure with those electrons localised in the gap. A DX centre isn't ruled out.", "These further numbers aren't settled. A state at a charge of 0 isn't counted, since some of the charge is in a band. If it is counted, then by HSE06's own states, at +1 and 0, (+1/0) lies 0.32 eV inside the conduction band. The energy of so spread an electron depends on the cell. At its one k-point, the perfect crystal's lowest empty level lies 0.39 eV above the conduction-band bottom, and the electron gains up to 0.07 eV by exchange with itself."], "on_the_method": {"known_error": "This sort of defect wasn't checked systematically, but donors' levels deeper than 0.1 eV were 0.3 eV from measured ones on average, and anion vacancies' 0.5 eV."}}, "run_times": {"this_property": ["Our DFT code, HSE06 single point with band energies (16 atoms, 36 k-points, bands at 3 k-points): 77 s on 16 vCPUs (Intel Xeon).", "Our DFT code, r²SCAN single point with band energies (16 atoms, 98 k-points, bands at 4 k-points): 19 s on 4 vCPUs (Intel Xeon).", "Our DFT code, r²SCAN DFPT Γ-point phonons, permittivity and Born charges with their ground state (16 atoms, 64 k-points, further k-points of its own for the field's response): 50 s on 16 vCPUs (Intel Xeon).", "pydefect, finite-size charge corrections, 12 runs: 2 to 4 s each on 4 vCPUs, summing to 33 s.", "Its runs, timed or not, include those on the perfect crystal, and the semilocal search for the defect's structures."]}}